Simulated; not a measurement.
{"formula": "Sc2(CN2)3", "space_group": "R-3c", "property": "point defect", "of": {"defect": "P on N's site"}, "method": {"name": "r²SCAN supercell at one k-point, searched from several starting structures in PBEsol, relaxed in VASP, given its energies by single points in our DFT code, corrected for its size, and set against HSE06's band edges", "program": "VASP 6.6.1 for the supercells' structures, with our DFT code for their energies, our DFT code for the band edges and the permittivity, and pydefect 0.10.1 for the correction", "known_error": "This sort of defect wasn't checked systematically, but donors' levels deeper than 0.1 eV were 0.4 eV from measured ones on average, and anion vacancies' 0.6 eV, and localised holes were up to 0.8 eV too deep; formation energies were 0.5 eV off for Schottky and Frenkel pairs, nearly all in halides, and a like calculation of neutral oxygen vacancies was 0.8 eV off. All those tests but the oxygen vacancies' had VASP's energies for the supercells, and not our DFT code's. The cells weren't relaxed again in our DFT code, which would usually change the energies only slightly."}, "notes": ["Charges from +4 to −2 were calculated, in a supercell of 66 atoms whose images lie 10.2 Å apart. There, at one mean-value k-point, away from Γ, VASP relaxed 22 defect structures with PBEsol, and then, with r²SCAN, the best at each charge that the defect held. A relaxation stops, often at its first step in the second functional, once it is predicted to gain under 4 meV more in the first or 8 meV in the second, and that gain is counted. One that runs out of steps may have up to 50 meV left. The size correction (after Kumagai and Oba) uses a static permittivity of 7.6 to 18.4 by axis.", "The remaining notes are on the crystal's structure and ground state.", "The gap in r²SCAN is typically 20 to 30% too narrow, by our tests."], "caution": "Some of these results are doubtful; see the notes after them.", "structure": {"cell": {"a": 5.958, "c": 28.96}, "sites": [["Sc", "12c", 0, 0, 0.1649], ["C", "18e", 0.3026, 0, 0.25], ["N", "36f", 0.0011, 0.4021, 0.957]], "relaxed_in": "r²SCAN", "starting_structure": "a calculated one from the Materials Project"}, "values": {"host_band_gap_eV": 4.67, "stable_charges": [4, 2, 1, 0], "further_charges_may_be_stable": true, "transition_levels": [{"charges": "+4/+2", "above_valence_band_eV": 0.84, "below_conduction_band_eV": 3.83}, {"charges": "+2/+1", "above_valence_band_eV": null, "below_conduction_band_eV": null}, {"charges": "+1/0", "above_valence_band_eV": 1.56, "below_conduction_band_eV": 3.1, "kind": "hole localised at the defect"}], "formation_energy_with_fermi_level_at_valence_band_top_eV": {"+4": null, "+2": null, "+1": 2.31, "0": 3.87}, "formation_energy_with_fermi_level_in_mid_gap_eV": 3.87, "growth_for_these_energies": {"chemical_potentials_from_elements_at_0_K_eV": {"P": -1.64, "N": -0.2}, "in_equilibrium_with": ["elemental C", "solid ScN from the Materials Project", "solid Sc₂P₃N₇ (structure by analogy)"]}, "unpaired_electrons": {"+4": null, "+2": null, "+1": 1, "0": 0}}, "ground_state": {"method": "r²SCAN", "program": "our DFT code", "energy_above_hull_meV_per_atom": 0, "magnetic_order": "none"}, "notes_on_the_results": {"notes": ["Aligned by the mean electrostatic potential, HSE06's valence-band top lies 0.46 eV below r²SCAN's, and its conduction-band bottom 0.50 eV above r²SCAN's, whose gap is 3.71 eV with the supercell's settings. Unless it is said below, a deep level stays put while those edges move, so its depth changes by that edge's shift.", "The formation energies and levels are from single points in our DFT code with r²SCAN, at the same k-point, on the structures that VASP relaxed: the perfect cell's and the defect's at charges of +4, +3, +2, +1, 0, −1 and −2, and also as the trapped hole distorts it. The elements' energies are our DFT code's too, as the chemical potentials are. The structures, the spins, the orbitals that decide which states count and the relaxation that follows a capture are VASP's. So are r²SCAN's own gap and band edges above, and the energy by which the perfect crystal traps a carrier, which therefore compares only roughly with the energies here.", "The level (+4/+2) is where those two charges cross, but the charge +3 may be stable between them, since its electron might trap itself in so polar a crystal, and no distortion that would trap it was calculated. The charge of +2 may not be stable at all, since the state at a charge of +3 may lie lower. The level (+2/+1) isn't settled, since if the localised hole comes out too deep, it comes out too near the valence band. At the level (+1/0) the hole is localised on a single P (one with 1 C and 2 Sc neighbours). Its energy is taken from the orbital that it empties, in the distorted cell with that orbital filled, since r²SCAN would spread it out, and moves with the valence-band top from r²SCAN to HSE06. In our tests holes that spread this far over their neighbours came out 0.2 to 0.3 eV too deep in a cell of the usual size.", "At a charge of 0, it has 1 C at 1.64 Å, where N had 1 C at 1.22 Å, and lies 1.1 Å off the site. At a charge of +2, it has 1 C at 1.70 Å and 1 N at 1.83 Å, where N had 1 C at 1.22 Å, and lies 1.4 Å off the site, and one N atom has moved 0.7 Å towards the defect's site. At a charge of −2, it has 1 C at 1.76 Å and 2 Sc at 2.51 to 2.55 Å, where N had 1 C at 1.22 Å and 2 Sc at 2.18 to 2.23 Å, and lies 1.3 Å off the site. At a charge of +4, it has 2 N at 1.76 Å and 1 C at 1.88 Å, where N had 1 C at 1.22 Å, and lies 2.4 Å off the site, and one C atom has moved 1.0 Å off its site. At a charge of +1 the defect has the localised hole. 39% of its orbital is on one P, with 16% on one N and 6% on one Sc nearby. The P's bond to C, of 1.64 Å, lengthens by 0.03 Å, and its 2 bonds to Sc, of 2.65 to 2.70 Å, lengthen by 0.15 Å.", "By these energies the crystal can't form from N₂ at 1000 K and 1 bar (−1.03 eV for N), so the growth that needs the least of that gas is taken, whether or not it is the best.", "The following capture's numbers are only for information, and aren't settled, since the carrier is loosely trapped, and in GaN such a one's emission came out 0.8 eV too low. At a charge of +1 the defect can capture an electron from the conduction-band bottom, which frees 3.10 eV. The atoms then move, by 2.0 amu^½ Å in mass-weighted distance, and give 0.72 eV to phonons, so the emission peaks at 2.39 eV. Of that relaxation, 0.28 eV is the correction for the cell's size, mostly for the ions' polarisation beyond it. The motion and its forces are only those within the cell. By the forces that set off that motion, the phonons' mean energy is 78 meV, and so the Huang–Rhys factor is 9.2. That makes the band 0.56 eV wide at half its height in the cold, and 0.58 eV at 300 K. The two states' parabolas cross 2.0 eV up, which is the classical barrier to capture without light. Any error in HSE06's gap passes into these energies.", "A state at a charge of +3 isn't counted, since this method can't put a further, loosely held hole on the same footing as the trapped first one.", "At a charge of −2, but for the move of the conduction-band bottom to HSE06's, electrons are bound hardly more deeply than in the perfect crystal, if at all, and may lie on the host. So that charge isn't counted. By this method a hole also traps itself in the perfect crystal, by 0.42 eV, so no more than the rest of its depth binds it to the defect. Whether a charge more negative than 0 is stable isn't known, since that turns on an energy that this method can't give.", "These numbers aren't settled, and are only for information. With the Fermi level at the valence-band top, the formation energy came out at 8.55 eV at a charge of −1 and 12.33 eV at −2.", "With the Fermi level near enough to the valence-band top its energy is below zero, so it would form until it had pushed the Fermi level back. The supercell's shape and volume were held, and the strain around this P reaches its images, so the formation energies may be too high or too low.", "The size correction reaches 3.0 eV, so the energy at a charge of +4 is less sure. The charge +1 came out stable by no more than this method's error, so it may not be stable at all. No charge more positive than +4 was calculated, though it may reach one, so a level may be missing, and the formation energy too high. At a charge of +4 it has moved so far that it is really an interstitial beside a vacancy. An electron that might trap itself beside it wasn't sought. Only the nearest neighbours are listed, so longer bonds may be left out. HSE06 often makes so wide a gap too narrow, by a few tenths of an eV or, in the widest, by over 2 eV, so levels may lie further from one edge or both than is given, and one just inside the true gap may be missed. The edges' error also passes into the formation energies of charged states, and of those with a shallow or localised carrier.", "With two or more holes, this defect may have a lower structure than the search found, since the atoms around it can then bond or move in more ways than were tried. So the values that this is likeliest to change aren't given, and the others are for the structures that were found."]}, "run_times": {"this_property": ["Our DFT code, r²SCAN single point, 10 runs: from 6 s (22 atoms, 32 k-points) to 42 s (66 atoms, 1 k-point, spin-polarised, charged cell) on 4 vCPUs, summing to 4.1 min.", "Our DFT code, HSE06 single point with band energies (22 atoms, 25 k-points, bands at 6 k-points): 93 s on 16 vCPUs (AMD EPYC).", "Our DFT code, r²SCAN single point with band energies (22 atoms, 64 k-points, bands at 4 k-points): 9 s on 4 vCPUs (AMD EPYC).", "Our DFT code, r²SCAN DFPT Γ-point phonons, permittivity and Born charges with their ground state (22 atoms, 32 k-points, further k-points of its own for the field's response): 82 s on 4 vCPUs (Intel Xeon 6975P-C).", "pydefect, finite-size charge corrections, 29 runs: 3 to 5 s each on 4 vCPUs (AMD EPYC), summing to 96 s.", "Our DFT code, r²SCAN single point with band energies (22 atoms, 64 k-points, bands at 13 k-points): 12 s on 4 vCPUs (Intel Xeon).", "Its runs, timed or not, include those on the perfect crystal, and any on an element, but not those behind its hull of competing phases."]}}